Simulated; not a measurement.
{"formula": "K4La3PuO8", "space_group": "R-3m", "property": "relaxed structure and formation energy", "method": {"name": "r²SCAN", "program": "dft", "known_error": "On compounds of Pa to Cm in our tests, with or without rVV10, it missed over 50 measured formation enthalpies by 0.07 to 0.08 eV per atom and 147 volumes by 2.2% on average."}, "notes": ["A learned potential took the relaxation's first steps, and DFT finished it. No distortion of lower symmetry was looked for, except any that an order of spins or orbitals brings, so the crystal may be unstable against one.", "The values with spin–orbit coupling rest on a further run, with no atom moved and the spins started along c. All the others leave it out. With Pa to Cm we haven't tested the coupling's effect on the formation energy against measurement, and it can differ much between functionals and between programs.", "The hull is built from a list of measured and predicted phases of these elements, in the same method. Most of those were relaxed by a learned potential and then loosely by DFT, which in a few left the potential's cell as it was.", "In our tests the cohesive energies of Th to Cm missed by up to 1 eV per atom.", "The density takes Pu's mass number as 244.", "A label such as K1 counts that element's sites, in the structure's order.", "The formation energy is relative to bcc K, double hcp La, distorted δ-Pu (not its usual form, antiferromagnetic in r²SCAN, unlike the real metal) and O₂ molecules.", "Our list of phases has no other structure of this formula, so none was compared.", "A partly filled 5f shell has several states in r²SCAN, and a calculation can end in one that is up to 0.1 eV per atom above the lowest, with another gap and another ranking of the magnetic orders.", "The moments on plutonium are the spins alone, without the orbital moment, which opposes the spin and is usually as large or larger. The real moments on plutonium, and their order, may be quite different, or they may vanish. With five 5f electrons plutonium's real moment is about 1 μB at most, and with six it is zero, so a larger spin here doesn't mean a larger real moment.", "Plutonium has no stable isotope, so this crystal is radioactive.", "With spin–orbit coupling a gap in r²SCAN is usually too narrow, so it needn't be nearer the real one than the gap without.", "r²SCAN can choose the wrong magnetic order, or give one to a crystal that really has none."], "caution": "Some of these results are doubtful; see the notes after them.", "values": {"formation_energy_eV_per_atom": -2.827, "energy_above_hull_meV_per_atom": 2, "cohesive_energy_eV_per_atom": 5.4, "band_gap_eV": 1.02, "density_g_per_cm3": 5.37, "volume_Å3_per_atom": 18.28, "magnetic_order": "ferromagnetic", "kind_of_order_is_decided_in_this_method": false, "net_moment_μB_per_formula_unit": 5.0, "formation_energy_with_spin_orbit_eV_per_atom": -2.823, "band_gap_with_spin_orbit_eV": 0.92, "dimensions_of_bonding": 3, "is_polar": false, "nearest_neighbours_Å": {"Pu–O": 2.4, "La–O": 2.44, "K–O": 2.85}, "neighbours": {"K1": "6 O at 2.89 Å [KO₆ octahedron, angles 81 to 99°]", "K2": "6 O (4 at 2.85 and 2 at 2.86 Å) [KO₆ octahedron, angles 79 to 101°]", "La": "6 O (2 at 2.44 and 4 at 2.46 Å) [LaO₆ octahedron, angles 80 to 100°]", "Pu": "6 O at 2.40 Å [PuO₆ octahedron, angles 83 to 97°]", "O1": "3 La at 2.44 Å and 3 K at 2.86 Å", "O2": "1 Pu at 2.40 Å, 2 La at 2.46 Å and 3 K (2 at 2.85 and 1 at 2.89 Å)"}, "shortest_distances_of_other_pairs_Å": {"K–K": 3.69, "La–La": 3.69, "La–Pu": 3.69, "K–La": 3.77, "K–Pu": 3.77}, "lowest_mixture_of_other_formulas": [{"formula": "KLaO2", "space_group": "R-3m", "share_of_atoms": 0.75, "formation_energy_eV_per_atom": -2.865, "structure_is_from": "the Materials Project"}, {"formula": "KPuO2", "space_group": "R-3m", "share_of_atoms": 0.25, "formation_energy_eV_per_atom": -2.72, "structure_is_from": "Alexandria"}], "energy_above_that_mixture_meV_per_atom": 2}, "structure": {"cell": {"a": 7.373, "c": 18.639}, "sites": [["K", "3a", 0, 0, 0], ["K", "9e", 0.5, 0, 0], ["La", "9d", 0.5, 0, 0.5], ["Pu", "3b", 0, 0, 0.5], ["O", "6c", 0, 0, 0.2311], ["O", "18h", 0.1634, 0.8366, 0.5641]], "relaxed_in": "r²SCAN", "before_relaxation": {"source": "a calculated one from the Alexandria database", "space_group": "R-3m", "cell": {"a": 7.391, "c": 18.866}, "sites": [["K", "3a", 0, 0, 0], ["K", "9e", 0.5, 0, 0], ["La", "9d", 0.5, 0, 0.5], ["Pu", "3b", 0, 0, 0.5], ["O", "6c", 0, 0, 0.2303], ["O", "18h", 0.1623, 0.8377, 0.5633]]}}, "notes_on_the_results": {"notes": ["Through its 6 O, La shares edges with 4 La and 2 Pu. Through its 6 O, Pu shares edges with 6 La. That count leaves out K.", "The magnetic order is undecided, since the lowest states are too close to rank with confidence. The spins lie 7.4 Å or more apart and hardly couple, so they would be paramagnetic at all but the lowest temperatures.", "Whether the band gap is direct is left open, since the calculated cell is nearly 4 copies of a smaller one, whose bands it folds together. r²SCAN puts the filled 5f levels of plutonium too high and the empty ones too low, so the real gap may be much wider than r²SCAN's, as it was by 1.5 to 2 eV in our tests of three dioxides."]}, "run_times": {"relaxation_and_ground_state": ["The learned potential PET-OMat, first guess at the structure, which DFT may not use (16 atoms): 9 s on 4 vCPUs (Intel Xeon).", "r²SCAN single point, 8 runs (16 atoms, spin-polarised): from 33 s (50 k-points, light settings) to 60 s (48 k-points, light settings) on 4 vCPUs (Intel Xeon), summing to 6.4 min.", "r²SCAN single point, 10 runs (spin-polarised): from 19 s (32 atoms, 24 k-points, light settings) to 1.7 min (32 atoms, 64 k-points) on 16 vCPUs, summing to 7.8 min.", "r²SCAN relaxation, 3 runs (spin-polarised): from 43 s (16 atoms, 5×5×5 k-mesh, 6 steps) to 2.0 min (32 atoms, 18 k-points, 6 steps) on 16 vCPUs, summing to 4.7 min.", "r²SCAN single point with band energies, 3 runs (16 atoms, spin-polarised): from 28 s (3×3×3 k-mesh, bands at 17 k-points) to 64 s (5×5×5 k-mesh, bands at 89 k-points) on 16 vCPUs (Intel Xeon), summing to 2.5 min.", "r²SCAN+SOC single point with band energies, 2 runs (16 atoms, 3×3×3 k-mesh): 4.0 min (bands at 17 k-points) and 14 min (with a search for the band edges over many further k-points) on 16 vCPUs (Intel Xeon).", "Together these used 9.2 vCPU-hours."]}}